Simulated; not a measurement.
{"step": "AlCl2I* → AlCl2* + I*", "face": "Ni₂Al₃(10-11)", "about": "Part of a network of reactions for the thermal atomic layer deposition of Ni2Al3 on itself. The slab was cut from the crystal at rev-vdW-DF2's lattice (a = 4.023, c = 4.895 Å), and is 8.5 Å thick, with its lowest 56% of atoms held and Al outermost. In rev-vdW-DF2 it had the lowest surface energy of 27 endings of 9 low-index faces that aren't polar, each in its smallest cell, at chemical potentials midway between those of the film's equilibria with its two neighbouring solids. In rev-vdW-DF2's tests of this slab with Cl, CO and an adatom, a finer k-mesh than the energies' moved an energy of adsorption by up to 0.01 eV (0.9%), a wider cell (where the site was the same) by 0.01 eV (0.9%), and more held layers by 0.04 eV (2.9%), where the percentages are of those energies' mean size.", "method": "Plane-wave PAW DFT in our DFT code. rev-vdW-DF2 made the structures and vibrations, from starts that learned potentials proposed, and r²SCAN+rVV10, optB88-vdW and RPBE are single points on those structures. optB88-vdW is close kin to rev-vdW-DF2, so their agreement shows little, and RPBE has no dispersion, so it binds large fragments too weakly. A star marks what is adsorbed. Each fragment is alone in its cell on a clean face, where a film that grows is crowded and rough. Energies are electronic, with no zero-point energy unless they say so. The slab is Al60Ni30, with its lowest 50 atoms held, in a cell of 1.21 nm² by 25 Å, with a dipole correction. Its k-mesh is 2×2 shifted for structures and 3×3 for energies, which are extrapolated from a Gaussian smearing of 0.2 eV. Each energy had a search for lower electronic states. rev-vdW-DF2's also tested for a magnet, and the other methods have spin only where it found one. Wavenumbers are with the slab held still, so by the reduced mass the stretch of a bond to one of its atoms is too low, by up to about half where that atom is much the lighter. Reactants and products are each at their lowest found, and apart, from runs that aren't among those timed here. Free molecules and solids were relaxed in rev-vdW-DF2 too, in cells and meshes of their own, and each method has one cutoff for them and the slab. Atoms count as bonded within 1.22 times the sum of their covalent radii plus 0.1 Å, and hollows of different stacking aren't told apart.", "search": "The learned potential PET-MAD began 18 scans and 40 guesses with the bonds half made, and refined the lowest, which it also tried at 24 other places. Another learned potential climbed from 32 copies of the lowest tops. DFT tried 5 of the lowest paths, and a lower one may exist. Moves between sites and conformers are taken to be faster than the step. One calculator jumped between all these structures, which is the likely cause of any warning on its trajectory's energy.", "known_errors": ["Against 15 barriers of small molecules on Ru, Rh, Ir and NiAl, derived from measurements (three are those of functionals that match molecular beams, one of them RPBE), the mean absolute error was 0.41 eV (46% of the mean size) in rev-vdW-DF2, 0.50 (55%) in r²SCAN+rVV10, 0.35 (39%) in optB88-vdW and 0.16 (18%) in RPBE. On average rev-vdW-DF2 put the 7 from the gas 0.56 eV (77%) too low, the 5 splittings on the surface 0.29 eV (31%) too low and the 3 recombinations 0.28 eV (22%) too high. In rev-vdW-DF2, 29 differences between them of over 0.2 eV (0.87 on average) were 58% off, and 86% had the right sign. So rev-vdW-DF2 missed our pass mark (0.2 eV and 25%, with differences under 50% off and 85% right in sign). RPBE met it. Trends between faces are barely tested. No measured case had a halogen, a precursor or a large ligand, or was on Mo or a silicide.", "In all 26 whole reactions that were checked against tabulated enthalpies (of metal halides, carbonyls and RuO₄), all four methods put the way from the gaseous precursor to the film too far uphill, by a mean 1.6 to 1.9 eV a molecule (47% to 57% of the mean size). Their spread doesn't show this error, and how it's shared among the steps is unknown.", "A random 162 steps were searched again on PET-MAD alone, about three times as hard and from another seed. In rev-vdW-DF2 its top was over 0.1 eV lower (about 14% of a typical barrier) in 24, and that much higher in 11. Only 10 of the lower ones were converged saddles that lead to the products, and those were at most 0.5 eV lower.", "As a test of the program alone, VASP made r²SCAN+rVV10 single points on the same structures for 1099 steps of smaller fragments without spin. Its barriers differed from our DFT code's by a mean 0.004 eV (0.6% of their mean size), and by at most 0.03."], "outcome": "The top is a saddle that was converged on DFT's forces, with a negative curvature along its mode. DFT relaxations from its two sides gave the structures before and after it. Those could stop at 0.05 eV/Å, so either may be a shelf and no true minimum.", "top_above_the_reactants_eV": {"rev-vdW-DF2": 0.27, "r²SCAN+rVV10": 0.34, "optB88-vdW": 0.28, "RPBE": 0.27, "range": "0.07 eV, 24% of their mean size (0.07 eV without RPBE)"}, "top_above_the_free_molecule_eV": {"rev-vdW-DF2": -2.44, "r²SCAN+rVV10": -2.47, "optB88-vdW": -2.51, "RPBE": -1.62, "range": "0.89 eV, 39% of their mean size (0.07 eV without RPBE)", "signs": "agree"}, "reaction_energy_eV": {"rev-vdW-DF2": -0.02, "r²SCAN+rVV10": 0.06, "optB88-vdW": -0.01, "RPBE": -0.14, "range": "0.20 eV, of values near zero (0.08 eV without RPBE)", "signs": "differ, but only by RPBE's"}, "rates": {"about": "By transition-state theory, at kT/h over the highest in free energy of the top and the two sides, with no tunnelling, diffusion or count of equivalent paths. Where two fragments meet, a constant is per site, and is to be multiplied by both coverages. The adsorbate's atoms vibrate harmonically on a rigid slab, with imaginary modes and those under 50 cm⁻¹ raised to that, which understates the entropy of what is loosely bound.", "°C": [200, 300, 400], "forward": {"rev-vdW-DF2_zero_point_change_to_the_top_eV": -0.01, "rev-vdW-DF2_prefactor_over_the_top_at_300_°C_per_s": "6.1e+12", "log10_rate_constant_per_s": {"rev-vdW-DF2": [10.0, 10.5, 10.9], "r²SCAN+rVV10": [9.3, 9.9, 10.4], "optB88-vdW": [9.9, 10.4, 10.8], "RPBE": [10.0, 10.5, 10.9], "range": [0.7, 0.6, 0.5], "range_without_RPBE": [0.7, 0.6, 0.5]}}, "backward": {"rev-vdW-DF2_zero_point_change_to_the_top_eV": 0.0, "rev-vdW-DF2_prefactor_over_the_top_at_300_°C_per_s": "2.9e+12", "log10_rate_constant_per_s": {"rev-vdW-DF2": [9.4, 10.0, 10.3], "r²SCAN+rVV10": [9.5, 10.0, 10.4], "optB88-vdW": [9.4, 10.0, 10.3], "RPBE": [8.1, 8.9, 9.4], "range": [1.4, 1.1, 1.0], "range_without_RPBE": [0.1, 0.0, 0.1]}}, "from_the_gas": {"about": "Of an ideal gas that is trapped at every collision, and then either leaves or takes this step, on 15 sites a nm².", "collisions_per_site_and_s_at_10_Pa": [5400.0, 4900.0, 4500.0], "log10_chance_per_collision": {"rev-vdW-DF2": [0.0, 0.0, 0.0], "r²SCAN+rVV10": [0.0, 0.0, 0.0], "optB88-vdW": [0.0, 0.0, 0.0], "RPBE": [0.0, 0.0, 0.0], "range": [0.0, 0.0, 0.0], "range_without_RPBE": [0.0, 0.0, 0.0]}}}, "in_rev-vdW-DF2": {"apart": {"AlCl2I*": "Al to 1 Al; Cl to 1 Al; I to 1 Al", "AlCl2*": "Al to 2 Al; Cl to 1 Al", "I*": "I to 2 Al"}, "along_the_path": {"before": {"eV_against_the_top_on_the_structures_mesh": -0.26, "parting_Al1–I4_Å": 2.73, "bonded": "Al to 1 Al; Cl to 1 Al; I to 1 Al"}, "top": {"eV_against_the_top_on_the_structures_mesh": 0.0, "parting_Al1–I4_Å": 3.67, "bonded": "Al to 1 Al; Cl to 1 Al; I to 2 Al"}, "after": {"eV_against_the_top_on_the_structures_mesh": -0.11, "parting_Al1–I4_Å": 4.57, "bonded": "Al to 2 Al; Cl to 1 Al; I to 2 Al"}}, "at_the_top": {"bonds_to_the_slab_Å": {"Al1–Al(s)": [2.5], "Cl2–Al(s)": [2.43], "I4–Al(s)": [2.82, 2.92]}, "own_bonds_Å": {"Al1–Cl2": 2.32, "Al1–Cl3": 2.12}, "bader_charge_e": -1.45, "bader_charges_e": {"Al1": 0.95, "Cl2": -0.89, "Cl3": -0.81, "I4": -0.7}, "work_function_eV": {"clean": 3.87, "with_it": 4.57}, "largest_move_of_a_slab_atom_Å": 0.26, "wavenumbers_cm-1": "24i 26 44 49 56 84 99 106 162 184 320 524", "structure_Å": "Al1 0.00 0.00 2.45; Cl2 0.33 -2.29 2.52; Cl3 0.51 0.75 4.36; I4 -3.56 0.88 2.57; Al(s) -0.42 0.48 0.03; Al(s) 0.12 -2.61 0.13; Al(s) -3.28 -0.48 0.12; Al(s) -3.86 2.42 0.11"}}, "notes": ["No barrier was sought between the gas and its adsorbed state."], "run_times": ["a search for a fragment's poses with the learned potential PET-MAD (94 atoms): 356 s on 16 vCPUs (AMD EPYC).", "a search for a step's saddles with the learned potential PET-MAD (94 atoms): 453 s on 16 vCPUs (AMD EPYC).", "rev-vdW-DF2 search for a saddle and its ends in our DFT code, with the learned potential PET-MAD choosing the steps, 2 runs (94 atoms): 413 to 907 s each on 16 vCPUs (AMD EPYC, Intel Xeon).", "rev-vdW-DF2 relaxation of a slab in our DFT code (90 atoms): 31 s on 16 vCPUs (AMD EPYC).", "rev-vdW-DF2 single point on a slab in our DFT code, with a search for lower electronic states, 3 runs (90 to 94 atoms): 43 to 650 s each on 16 vCPUs (Intel Xeon).", "r²SCAN+rVV10 single point on a slab in our DFT code, with a search for lower electronic states, 2 runs (90 to 94 atoms): 121 to 135 s each on 16 vCPUs (AMD EPYC).", "optB88-vdW single point on a slab in our DFT code, with a search for lower electronic states, 2 runs (90 to 94 atoms): 32 to 104 s each on 16 vCPUs (AMD EPYC, Intel Xeon).", "RPBE single point on a slab in our DFT code, with a search for lower electronic states, 2 runs (90 to 94 atoms): 42 to 101 s each on 16 vCPUs (AMD EPYC, Intel Xeon).", "searches for saddles and their ends with a learned potential, and not DFT (94 atoms): 19 s on one shared H100.", "rev-vdW-DF2 force constants of an adsorbate by finite differences in our DFT code (94 atoms): 1,090 s on 16 vCPUs (Intel Xeon)."]}